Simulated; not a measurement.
{"formula": "K3AsO3S", "space_group": "R3c", "property": "band gap", "method": {"name": "HSE06, without phonons or spin–orbit coupling, but for the values that name the coupling", "program": "dft", "known_error": "In our tests on crystals other than halides to which it gave 4 to 6 eV, HSE06 missed 14 measured band gaps by 0.4 eV on average, nearly always too narrow, and 28 edges of absorption by as much, either way."}, "values": {"band_gap_eV": 4.76, "gap_type": "direct", "valence_top_at": "Γ", "conduction_bottom_at": "Γ", "least_direct_gap_eV": 4.76, "band_gap_with_spin_orbit_eV": 4.74}, "structure": {"cell": {"a": 9.488, "c": 13.229}, "sites": [["K", "18b", 0.0039, 0.313, 0], ["As", "6a", 0, 0, 0.2838], ["O", "18b", 0.0095, 0.1736, 0.8248], ["S", "6a", 0, 0, 0.1172]], "relaxed_in": "r²SCAN", "starting_structure": "a calculated one, made by putting other elements into a structure from the Materials Project or the Crystallography Open Database and relaxing it with the learned potential PET-OMat"}, "ground_state": {"method": "r²SCAN", "program": "dft", "energy_above_hull_meV_per_atom": 0, "band_gap_eV": 3.94, "magnetic_order": "none"}, "notes_on_the_results": {"notes": ["The gap with spin–orbit coupling is HSE06's, less the 0.02 eV that the coupling takes from the gap in r²SCAN on this structure."]}, "run_times": {"this_property": ["HSE06 single point with band energies (16 atoms, 3×3×3 k-mesh, bands at 4 k-points): 63 s on 16 vCPUs (Intel Xeon).", "r²SCAN+SOC single point with band energies (16 atoms, 32 k-points, with a search for the band edges over many further k-points): 61 s on 16 vCPUs (Intel Xeon).", "Together these used 33 vCPU-minutes.", "Of these, the runs added for a study of the band edges with spin–orbit coupling (methods run: r²SCAN+SOC) used 16 vCPU-minutes.", "A calculation may also rest on runs that weren't added for it."]}}